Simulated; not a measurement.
{"formula": "Ba(BF4)(PF6)", "space_group": "P-62m", "property": "infrared spectrum", "method": {"name": "r²SCAN, from the harmonic vibrations at Γ and the Born charges", "program": "dft", "known_error": "In our tests of r²SCAN on 200 measured infrared and Raman lines of 41 crystals, half of the frequencies were within 1.6% and nine in ten within 7%, soft ones worst, but no intensity was compared with a measurement."}, "notes": ["By symmetry, the optical modes are 11A1′ + 15E″, seen in Raman spectra alone; 11A2″, seen in infrared spectra alone; 23E′, seen in both Raman and infrared spectra; and 6A1″ + 10A2′, seen in neither.", "Only a few kinds of bond are examined in naming a mode's motion, so it may also stretch others.", "The lines are at their harmonic, transverse frequencies, and a negative one is imaginary. Stability away from Γ wasn't calculated. Intensities are areas, averaged over directions and for a mole of the formula as it's written. A relative one has the largest as 100, and is null where symmetry forbids the line. Brackets give the direction of the field that is absorbed. Only the main shares of the kinetic energy are given.", "The remaining notes are on the crystal's structure and ground state.", "The gap of a halide in r²SCAN is typically 25 to 35% too narrow, by our tests."], "caution": "Some of these results are doubtful; see the notes after them.", "structure": {"cell": {"a": 10.407, "c": 6.171}, "sites": [["Ba", "1a", 0, 0, 0], ["Ba", "2d", "1/3", "2/3", 0.5], ["B", "3g", 0.2486, 0, 0.5], ["P", "3f", 0.5623, 0, 0], ["F", "3f", 0.4098, 0, 0], ["F", "3f", 0.7174, 0, 0], ["F", "6i", 0.1717, 0, 0.3148], ["F", "6k", 0.1264, 0.39, 0.5], ["F", "12l", 0.1276, 0.6276, 0.1861]], "relaxed_in": "r²SCAN", "starting_structure": "a calculated one from the Materials Project"}, "values": {"infrared_active_lines": 34, "strongest_line_cm-1": null, "as_calculated_for_the_unstable_structure": {"strongest_line_cm-1": 1046, "its_intensity_km_per_mol": 1563, "total_intensity_km_per_mol": 5118, "highest_polar_longitudinal_frequency_cm-1": 1133, "lines": [{"frequency_cm-1": -38, "symmetry": "A2′", "relative_intensity": null, "raman_active": false, "kinetic_energy": "F 99%", "motion": "turns BF₄ groups"}, {"frequency_cm-1": -28, "symmetry": "E″", "relative_intensity": null, "raman_active": true, "kinetic_energy": "F 100%", "motion": "turns PF₆ groups"}, {"frequency_cm-1": 15, "symmetry": "E″", "relative_intensity": null, "raman_active": true, "kinetic_energy": "F 100%", "motion": "turns PF₆ groups"}, {"frequency_cm-1": 16, "symmetry": "A1″", "relative_intensity": null, "raman_active": false, "kinetic_energy": "F 99%", "motion": "turns PF₆ groups"}, {"frequency_cm-1": 33, "symmetry": "E′ (⊥ c)", "relative_intensity": 0, "raman_active": true, "kinetic_energy": "F 96%", "motion": "turns BF₄ groups"}, {"frequency_cm-1": 46, "symmetry": "A2″ (∥ c)", "relative_intensity": 0, "raman_active": false, "kinetic_energy": "F 82%, Ba 16%", "motion": "turns PF₆ groups"}, {"frequency_cm-1": 47, "symmetry": "A1″", "relative_intensity": null, "raman_active": false, "kinetic_energy": "F 100%", "motion": "turns BF₄ groups"}, {"frequency_cm-1": 48, "symmetry": "E′ (⊥ c)", "relative_intensity": 0, "raman_active": true, "kinetic_energy": "F 96%", "motion": "turns PF₆ groups"}, {"frequency_cm-1": 52, "symmetry": "A2″ (∥ c)", "relative_intensity": 0, "raman_active": false, "kinetic_energy": "F 62%, Ba 31%"}, {"frequency_cm-1": 53, "symmetry": "E″", "relative_intensity": null, "raman_active": true, "kinetic_energy": "F 98%"}, {"frequency_cm-1": 57, "symmetry": "A1′", "relative_intensity": null, "raman_active": true, "kinetic_energy": "F 79%, P 20%", "motion": "shifts PF₆ groups"}, {"frequency_cm-1": 61, "symmetry": "E′ (⊥ c)", "relative_intensity": 0, "raman_active": true, "kinetic_energy": "F 69%, Ba 16%", "motion": "shifts PF₆ groups"}, {"frequency_cm-1": 63, "symmetry": "A2′", "relative_intensity": null, "raman_active": false, "kinetic_energy": "F 95%"}, {"frequency_cm-1": 71, "symmetry": "E″", "relative_intensity": null, "raman_active": true, "kinetic_energy": "F 99%", "motion": "turns BF₄ groups"}, {"frequency_cm-1": 72, "symmetry": "E′ (⊥ c)", "relative_intensity": 1, "raman_active": true, "kinetic_energy": "F 54%, Ba 36%"}, {"frequency_cm-1": 81, "symmetry": "A2′", "relative_intensity": null, "raman_active": false, "kinetic_energy": "F 87%", "motion": "shifts PF₆ groups"}, {"frequency_cm-1": 82, "symmetry": "E″", "relative_intensity": null, "raman_active": true, "kinetic_energy": "F 83%, P 17%", "motion": "shifts PF₆ groups"}, {"frequency_cm-1": 82, "symmetry": "A2″ (∥ c)", "relative_intensity": 0, "raman_active": false, "kinetic_energy": "F 93%", "motion": "turns BF₄ groups"}, {"frequency_cm-1": 86, "symmetry": "E′ (⊥ c)", "relative_intensity": 0, "raman_active": true, "kinetic_energy": "F 59%, Ba 30%"}, {"frequency_cm-1": 88, "symmetry": "A1″", "relative_intensity": null, "raman_active": false, "kinetic_energy": "Ba 99%"}, {"frequency_cm-1": 106, "symmetry": "E″", "relative_intensity": null, "raman_active": true, "kinetic_energy": "F 91%", "motion": "shifts BF₄ groups"}, {"frequency_cm-1": 110, "symmetry": "E′ (⊥ c)", "relative_intensity": 0, "raman_active": true, "kinetic_energy": "Ba 84%"}, {"frequency_cm-1": 112, "symmetry": "A2″ (∥ c)", "relative_intensity": 5, "raman_active": false, "kinetic_energy": "Ba 52%, F 42%"}, {"frequency_cm-1": 113, "symmetry": "A2′", "relative_intensity": null, "raman_active": false, "kinetic_energy": "F 87%", "motion": "shifts BF₄ groups"}, {"frequency_cm-1": 141, "symmetry": "E′ (⊥ c)", "relative_intensity": 7, "raman_active": true, "kinetic_energy": "Ba 52%, F 44%"}, {"frequency_cm-1": 146, "symmetry": "A2″ (∥ c)", "relative_intensity": 3, "raman_active": false, "kinetic_energy": "Ba 56%, F 41%"}, {"frequency_cm-1": 151, "symmetry": "A1′", "relative_intensity": null, "raman_active": true, "kinetic_energy": "F 89%", "motion": "shifts BF₄ groups"}, {"frequency_cm-1": 152, "symmetry": "E′ (⊥ c)", "relative_intensity": 5, "raman_active": true, "kinetic_energy": "F 56%, Ba 39%", "motion": "shifts BF₄ groups"}, {"frequency_cm-1": 294, "symmetry": "E″", "relative_intensity": null, "raman_active": true, "kinetic_energy": "F 100%", "motion": "bends PF₆ groups"}, {"frequency_cm-1": 295, "symmetry": "A2″ (∥ c)", "relative_intensity": 0, "raman_active": false, "kinetic_energy": "F 100%", "motion": "bends PF₆ groups"}, {"frequency_cm-1": 296, "symmetry": "E′ (⊥ c)", "relative_intensity": 0, "raman_active": true, "kinetic_energy": "F 100%", "motion": "bends PF₆ groups"}, {"frequency_cm-1": 297, "symmetry": "A2′", "relative_intensity": null, "raman_active": false, "kinetic_energy": "F 100%", "motion": "bends PF₆ groups"}, {"frequency_cm-1": 307, "symmetry": "A1″", "relative_intensity": null, "raman_active": false, "kinetic_energy": "F 100%", "motion": "bends PF₆ groups"}, {"frequency_cm-1": 307, "symmetry": "E″", "relative_intensity": null, "raman_active": true, "kinetic_energy": "F 100%", "motion": "bends PF₆ groups"}, {"frequency_cm-1": 339, "symmetry": "A1″", "relative_intensity": null, "raman_active": false, "kinetic_energy": "F 100%", "motion": "bends BF₄ groups"}, {"frequency_cm-1": 341, "symmetry": "E″", "relative_intensity": null, "raman_active": true, "kinetic_energy": "F 100%", "motion": "bends BF₄ groups"}, {"frequency_cm-1": 343, "symmetry": "E′ (⊥ c)", "relative_intensity": 0, "raman_active": true, "kinetic_energy": "F 100%", "motion": "bends BF₄ groups"}, {"frequency_cm-1": 347, "symmetry": "A1′", "relative_intensity": null, "raman_active": true, "kinetic_energy": "F 100%", "motion": "bends BF₄ groups"}, {"frequency_cm-1": 443, "symmetry": "E′ (⊥ c)", "relative_intensity": 0, "raman_active": true, "kinetic_energy": "F 100%", "motion": "bends PF₆ groups"}, {"frequency_cm-1": 444, "symmetry": "A1′", "relative_intensity": null, "raman_active": true, "kinetic_energy": "F 100%", "motion": "bends PF₆ groups"}, {"frequency_cm-1": 461, "symmetry": "A2″ (∥ c)", "relative_intensity": 0, "raman_active": false, "kinetic_energy": "F 100%", "motion": "bends PF₆ groups"}, {"frequency_cm-1": 461, "symmetry": "E″", "relative_intensity": null, "raman_active": true, "kinetic_energy": "F 100%", "motion": "bends PF₆ groups"}, {"frequency_cm-1": 461, "symmetry": "A2′", "relative_intensity": null, "raman_active": false, "kinetic_energy": "F 100%", "motion": "bends PF₆ groups"}, {"frequency_cm-1": 462, "symmetry": "E′ (⊥ c)", "relative_intensity": 0, "raman_active": true, "kinetic_energy": "F 100%", "motion": "bends PF₆ groups"}, {"frequency_cm-1": 525, "symmetry": "E′ (⊥ c)", "relative_intensity": 0, "raman_active": true, "kinetic_energy": "F 90%", "motion": "bends BF₄ groups"}, {"frequency_cm-1": 525, "symmetry": "E″", "relative_intensity": null, "raman_active": true, "kinetic_energy": "F 92%", "motion": "bends BF₄ groups"}, {"frequency_cm-1": 527, "symmetry": "A2″ (∥ c)", "relative_intensity": 0, "raman_active": false, "kinetic_energy": "F 90%", "motion": "bends BF₄ groups"}, {"frequency_cm-1": 528, "symmetry": "A1′", "relative_intensity": null, "raman_active": true, "kinetic_energy": "F 91%", "motion": "bends BF₄ groups"}, {"frequency_cm-1": 532, "symmetry": "A2′", "relative_intensity": null, "raman_active": false, "kinetic_energy": "F 90%", "motion": "bends BF₄ groups"}, {"frequency_cm-1": 533, "symmetry": "E′ (⊥ c)", "relative_intensity": 0, "raman_active": true, "kinetic_energy": "F 90%", "motion": "bends BF₄ groups"}, {"frequency_cm-1": 535, "symmetry": "E″", "relative_intensity": null, "raman_active": true, "kinetic_energy": "F 99%", "motion": "stretches P–F antisymmetrically"}, {"frequency_cm-1": 539, "symmetry": "A1′", "relative_intensity": null, "raman_active": true, "kinetic_energy": "F 81%, P 18%", "motion": "bends PF₆ groups"}, {"frequency_cm-1": 539, "symmetry": "A1″", "relative_intensity": null, "raman_active": false, "kinetic_energy": "F 100%", "motion": "stretches P–F antisymmetrically"}, {"frequency_cm-1": 542, "symmetry": "E′ (⊥ c)", "relative_intensity": 5, "raman_active": true, "kinetic_energy": "F 82%, P 17%", "motion": "bends PF₆ groups"}, {"frequency_cm-1": 550, "symmetry": "E″", "relative_intensity": null, "raman_active": true, "kinetic_energy": "F 80%, P 19%", "motion": "bends PF₆ groups"}, {"frequency_cm-1": 552, "symmetry": "A2″ (∥ c)", "relative_intensity": 2, "raman_active": false, "kinetic_energy": "F 82%, P 18%", "motion": "bends PF₆ groups"}, {"frequency_cm-1": 552, "symmetry": "E′ (⊥ c)", "relative_intensity": 0, "raman_active": true, "kinetic_energy": "F 82%, P 17%", "motion": "bends PF₆ groups"}, {"frequency_cm-1": 558, "symmetry": "A2′", "relative_intensity": null, "raman_active": false, "kinetic_energy": "F 84%, P 16%", "motion": "bends PF₆ groups"}, {"frequency_cm-1": 558, "symmetry": "E′ (⊥ c)", "relative_intensity": 1, "raman_active": true, "kinetic_energy": "F 98%", "motion": "stretches P–F antisymmetrically"}, {"frequency_cm-1": 574, "symmetry": "A1′", "relative_intensity": null, "raman_active": true, "kinetic_energy": "F 98%", "motion": "stretches P–F antisymmetrically"}, {"frequency_cm-1": 735, "symmetry": "E′ (⊥ c)", "relative_intensity": 1, "raman_active": true, "kinetic_energy": "F 99%", "motion": "stretches P–F symmetrically"}, {"frequency_cm-1": 736, "symmetry": "A1′", "relative_intensity": null, "raman_active": true, "kinetic_energy": "F 99%", "motion": "stretches P–F symmetrically"}, {"frequency_cm-1": 778, "symmetry": "E″", "relative_intensity": null, "raman_active": true, "kinetic_energy": "P 61%, F 39%", "motion": "stretches P–F antisymmetrically"}, {"frequency_cm-1": 780, "symmetry": "E′ (⊥ c)", "relative_intensity": 57, "raman_active": true, "kinetic_energy": "P 61%, F 39%", "motion": "stretches P–F antisymmetrically"}, {"frequency_cm-1": 791, "symmetry": "A2″ (∥ c)", "relative_intensity": 56, "raman_active": false, "kinetic_energy": "P 62%, F 37%", "motion": "stretches P–F antisymmetrically"}, {"frequency_cm-1": 801, "symmetry": "E′ (⊥ c)", "relative_intensity": 0, "raman_active": true, "kinetic_energy": "F 99%", "motion": "stretches B–F symmetrically"}, {"frequency_cm-1": 804, "symmetry": "A1′", "relative_intensity": null, "raman_active": true, "kinetic_energy": "F 100%", "motion": "stretches B–F symmetrically"}, {"frequency_cm-1": 835, "symmetry": "A2′", "relative_intensity": null, "raman_active": false, "kinetic_energy": "P 59%, F 35%", "motion": "stretches P–F antisymmetrically"}, {"frequency_cm-1": 863, "symmetry": "A1′", "relative_intensity": null, "raman_active": true, "kinetic_energy": "P 57%, F 42%", "motion": "stretches P–F antisymmetrically"}, {"frequency_cm-1": 885, "symmetry": "E′ (⊥ c)", "relative_intensity": 34, "raman_active": true, "kinetic_energy": "P 59%, F 41%", "motion": "stretches P–F antisymmetrically"}, {"frequency_cm-1": 1046, "symmetry": "E′ (⊥ c)", "relative_intensity": 100, "raman_active": true, "kinetic_energy": "B 80%, F 19%", "motion": "stretches B–F antisymmetrically"}, {"frequency_cm-1": 1056, "symmetry": "E″", "relative_intensity": null, "raman_active": true, "kinetic_energy": "B 80%, F 20%", "motion": "stretches B–F antisymmetrically"}, {"frequency_cm-1": 1057, "symmetry": "E′ (⊥ c)", "relative_intensity": 1, "raman_active": true, "kinetic_energy": "B 81%, F 19%", "motion": "stretches B–F antisymmetrically"}, {"frequency_cm-1": 1077, "symmetry": "A2″ (∥ c)", "relative_intensity": 45, "raman_active": false, "kinetic_energy": "B 80%, F 20%", "motion": "stretches B–F antisymmetrically"}, {"frequency_cm-1": 1080, "symmetry": "A2′", "relative_intensity": null, "raman_active": false, "kinetic_energy": "B 74%, F 22%", "motion": "stretches B–F antisymmetrically"}, {"frequency_cm-1": 1122, "symmetry": "A1′", "relative_intensity": null, "raman_active": true, "kinetic_energy": "B 78%, F 21%", "motion": "stretches B–F antisymmetrically"}]}}, "ground_state": {"method": "r²SCAN", "program": "dft", "energy_above_hull_meV_per_atom": 0, "magnetic_order": "none"}, "notes_on_the_results": {"notes": ["No line or strength counts as a value, since the structure is unstable.", "The Born charges, as means over directions and each element's atoms, are 2.70 for Ba, 2.52 for B, 4.03 for P and −0.93 for F. A line's dipole needn't follow from the mean Born charges, since their principal values run from −1.79 to −0.56 for F.", "An imaginary frequency means that in r²SCAN the crystal would distort along that vibration. Moving the atoms along the vibration at 38i cm⁻¹ would lower the space group to P-6."]}, "run_times": {"this_property": ["r²SCAN DFPT Γ-point phonons, permittivity and Born charges with their ground state (39 atoms, 36 k-points, further k-points of its own for the field's response): 2.6 min on 16 vCPUs (AMD EPYC)."]}}